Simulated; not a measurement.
{"step": "cyclo[C(CH3)CH2CH2CH2CH]* → cyclo[C(CH3)CH2CH2CHCH]* + H*", "face": "Ir(211)", "about": "Part of a network of reactions for the thermal atomic layer deposition of Ir on itself. The slab was cut from the crystal at rev-vdW-DF2's lattice (a = 3.859 Å), and is 8.5 Å thick, with its lowest 50% of atoms held. It has (111) terraces three atoms wide, between (100) steps. In rev-vdW-DF2's tests of this slab with Cl, CO and an adatom, a finer k-mesh than the energies' moved an energy of adsorption by up to 0.008 eV (0.4%), a wider cell (where the site was the same) by 0.009 eV (0.5%), and more held layers by 0.02 eV (1.2%), where the percentages are of those energies' mean size.", "method": "Plane-wave PAW DFT in our DFT code. rev-vdW-DF2 made the structures and vibrations, from starts that learned potentials proposed, and r²SCAN+rVV10, optB88-vdW and RPBE are single points on those structures. optB88-vdW is close kin to rev-vdW-DF2, so their agreement shows little, and RPBE has no dispersion, so it binds large fragments too weakly. A star marks what is adsorbed. Each fragment is alone in its cell on a clean face, where a film that grows is crowded and rough. Energies are electronic, with no zero-point energy unless they say so. The slab is Ir72, with its lowest 36 atoms held, in a cell of 1.09 nm² by 25 Å, with a dipole correction. Its k-mesh is 2×2 shifted for structures and 3×3 shifted for energies, which are extrapolated from a Gaussian smearing of 0.2 eV. Each energy had a search for lower electronic states. rev-vdW-DF2's also tested for a magnet, and the other methods have spin only where it found one. Wavenumbers are with the slab held still, so by the reduced mass the stretch of a bond to one of its atoms is too low, by up to about half where that atom is much the lighter. Reactants and products are each at their lowest found, and apart, from runs that aren't among those timed here. Free molecules and solids were relaxed in rev-vdW-DF2 too, in cells and meshes of their own, and each method has one cutoff for them and the slab. Atoms count as bonded within 1.22 times the sum of their covalent radii plus 0.1 Å, and hollows of different stacking aren't told apart.", "search": "The learned potential PET-MAD began 18 scans and 40 guesses with the bonds half made, and refined the lowest, which it also tried at 24 other places. Another learned potential climbed from 32 copies of the lowest tops. DFT tried 3 of the lowest paths, and a lower one may exist. Moves between sites and conformers are taken to be faster than the step. One calculator jumped between all these structures, which is the likely cause of any warning on its trajectory's energy.", "known_errors": ["Against 15 barriers of small molecules on Ru, Rh, Ir and NiAl, derived from measurements (three are those of functionals that match molecular beams, one of them RPBE), the mean absolute error was 0.41 eV (46% of the mean size) in rev-vdW-DF2, 0.50 (55%) in r²SCAN+rVV10, 0.35 (39%) in optB88-vdW and 0.16 (18%) in RPBE. On average rev-vdW-DF2 put the 7 from the gas 0.56 eV (77%) too low, the 5 splittings on the surface 0.29 eV (31%) too low and the 3 recombinations 0.28 eV (22%) too high. In rev-vdW-DF2, 29 differences between them of over 0.2 eV (0.87 on average) were 58% off, and 86% had the right sign. So rev-vdW-DF2 missed our pass mark (0.2 eV and 25%, with differences under 50% off and 85% right in sign). RPBE met it. Trends between faces are barely tested. No measured case had a halogen, a precursor or a large ligand, or was on Mo or a silicide.", "A random 162 steps were searched again on PET-MAD alone, about three times as hard and from another seed. In rev-vdW-DF2 its top was over 0.1 eV lower (about 14% of a typical barrier) in 24, and that much higher in 11. Only 10 of the lower ones were converged saddles that lead to the products, and those were at most 0.5 eV lower.", "As a test of the program alone, VASP made r²SCAN+rVV10 single points on the same structures for 1099 steps of smaller fragments without spin. Its barriers differed from our DFT code's by a mean 0.004 eV (0.6% of their mean size), and by at most 0.03."], "outcome": "The top is a saddle that was converged on DFT's forces, with a negative curvature along its mode. DFT relaxations from its two sides gave the structures before and after it. Those could stop at 0.05 eV/Å, so either may be a shelf and no true minimum.", "top_above_the_reactants_eV": {"rev-vdW-DF2": 0.26, "r²SCAN+rVV10": 0.26, "optB88-vdW": 0.32, "RPBE": 0.31, "range": "0.06 eV, 21% of their mean size (0.06 eV without RPBE)"}, "top_above_the_free_molecule_eV": {"rev-vdW-DF2": -1.98, "r²SCAN+rVV10": -2.39, "optB88-vdW": -1.87, "RPBE": -0.55, "range": "1.84 eV, 108% of their mean size (0.52 eV without RPBE)", "signs": "agree"}, "reaction_energy_eV": {"rev-vdW-DF2": -0.64, "r²SCAN+rVV10": -0.71, "optB88-vdW": -0.6, "RPBE": -0.62, "range": "0.11 eV, 17% of their mean size (0.11 eV without RPBE)", "signs": "agree"}, "rates": {"about": "By transition-state theory, at kT/h over the highest in free energy of the top and the two sides, with no tunnelling, diffusion or count of equivalent paths. Where two fragments meet, a constant is per site, and is to be multiplied by both coverages. The adsorbate's atoms vibrate harmonically on a rigid slab, with imaginary modes and those under 50 cm⁻¹ raised to that, which understates the entropy of what is loosely bound.", "°C": [200, 300, 400], "forward": {"rev-vdW-DF2_zero_point_change_to_the_top_eV": -0.1, "rev-vdW-DF2_prefactor_over_the_top_at_300_°C_per_s": "8.4e+12", "log10_rate_constant_per_s": {"rev-vdW-DF2": [11.1, 11.5, 11.8], "r²SCAN+rVV10": [11.2, 11.6, 11.8], "optB88-vdW": [10.5, 11.0, 11.3], "RPBE": [10.6, 11.0, 11.4], "range": [0.7, 0.6, 0.5], "range_without_RPBE": [0.7, 0.6, 0.5]}}, "backward": {"rev-vdW-DF2_zero_point_change_to_the_top_eV": 0.0, "rev-vdW-DF2_prefactor_over_the_top_at_300_°C_per_s": "5.3e+12", "log10_rate_constant_per_s": {"rev-vdW-DF2": [3.0, 4.8, 6.0], "r²SCAN+rVV10": [2.4, 4.2, 5.5], "optB88-vdW": [2.8, 4.6, 5.8], "RPBE": [2.7, 4.5, 5.8], "range": [0.6, 0.6, 0.5], "range_without_RPBE": [0.6, 0.6, 0.5]}}, "from_the_gas": {"about": "Of an ideal gas that is trapped at every collision, and then either leaves or takes this step, on 15 sites a nm².", "collisions_per_site_and_s_at_10_Pa": [8900.0, 8100.0, 7500.0], "log10_chance_per_collision": {"rev-vdW-DF2": [0.0, 0.0, 0.0], "r²SCAN+rVV10": [0.0, 0.0, 0.0], "optB88-vdW": [0.0, 0.0, 0.0], "RPBE": [0.0, -0.1, -0.5], "range": [0.0, 0.1, 0.5], "range_without_RPBE": [0.0, 0.0, 0.0]}}}, "in_rev-vdW-DF2": {"apart": {"cyclo[C(CH3)CH2CH2CH2CH]*": "C to 1 Ir; C to 2 Ir; H to 1 Ir", "cyclo[C(CH3)CH2CH2CHCH]*": "C to 1 Ir (×3)", "H*": "H to 2 Ir"}, "along_the_path": {"before": {"eV_against_the_top_on_the_structures_mesh": -0.1, "parting_C8–H9_Å": 1.15, "bonded": "C to 1 Ir; C to 2 Ir"}, "top": {"eV_against_the_top_on_the_structures_mesh": 0.0, "parting_C8–H9_Å": 1.46, "bonded": "C to 1 Ir (×3); H to 1 Ir"}, "after": {"eV_against_the_top_on_the_structures_mesh": -0.68, "parting_C8–H9_Å": 2.51, "bonded": "C to 1 Ir (×3); H to 2 Ir"}}, "at_the_top": {"bonds_to_the_slab_Å": {"C5–Ir(s)": [2.11], "C6–Ir(s)": [2.22], "C8–Ir(s)": [2.27], "H9–Ir(s)": [1.7]}, "own_bonds_Å": {"C1–C5": 1.52, "C5–C6": 1.48, "C6–C8": 1.46, "C8–C11": 1.53, "C5–C14": 1.55, "C11–C14": 1.54}, "bader_charge_e": 0.03, "bader_charges_e": {"C1": 0.02, "C5": -0.08, "C6": -0.1, "C8": -0.09, "C11": 0.04, "C14": 0.03}, "work_function_eV": {"clean": 5.53, "with_it": 4.46}, "d_band_centre_of_the_bonded_atoms_when_clean_eV": -1.9, "largest_move_of_a_slab_atom_Å": 0.14, "wavenumbers_cm-1": "715i 59 78 87 169 205 211 248 294 360 429 493 587 599 694 774 822 875 898 903 956 986 1021 1051 1095 1116 1159 1161 1195 1243 1263 1282 1323 1350 1414 1418 1423 1432 1795 2888 2903 2949 2956 2989 2996 2999 3019 3056", "structure_Å": "C1 0.00 0.00 2.46; H2 0.44 0.11 3.47; H3 0.55 0.66 1.77; H4 -1.04 0.35 2.49; C5 0.07 -1.46 2.03; C6 1.43 -2.01 1.82; H7 2.29 -1.34 1.74; C8 1.54 -3.36 2.37; H9 2.00 -4.39 1.46; H10 2.44 -3.57 2.96; C11 0.18 -3.76 2.95; H12 -0.31 -4.53 2.32; H13 0.29 -4.20 3.95; C14 -0.64 -2.45 2.98; H15 -1.70 -2.60 2.74; H16 -0.60 -2.01 3.99; Ir(s) -0.59 -1.76 0.05; Ir(s) 1.62 -3.42 0.11"}}, "notes": ["No barrier was sought between the gas and its adsorbed state."], "run_times": ["a search for a fragment's poses with the learned potential PET-MAD (88 atoms): 521 s on 16 vCPUs (AMD EPYC).", "a search for a step's saddles with the learned potential PET-MAD (88 atoms): 755 s on 16 vCPUs (AMD EPYC).", "rev-vdW-DF2 search for a saddle and its ends in our DFT code, with the learned potential PET-MAD choosing the steps (88 atoms): 931 s on 16 vCPUs (AMD EPYC).", "rev-vdW-DF2 relaxation of a slab in our DFT code (72 atoms): 37 s on 16 vCPUs (AMD EPYC).", "rev-vdW-DF2 single point on a slab in our DFT code, with a search for lower electronic states, 3 runs (72 to 88 atoms): 23 to 380 s each on 16 vCPUs (AMD EPYC).", "r²SCAN+rVV10 single point on a slab in our DFT code, with a search for lower electronic states, 2 runs (72 to 88 atoms): 120 to 333 s each on 16 vCPUs (AMD EPYC).", "optB88-vdW single point on a slab in our DFT code, with a search for lower electronic states, 2 runs (72 to 88 atoms): 48 to 49 s each on 16 vCPUs (AMD EPYC).", "RPBE single point on a slab in our DFT code, with a search for lower electronic states, 2 runs (72 to 88 atoms): 37 to 76 s each on 16 vCPUs (AMD EPYC, Intel Xeon).", "searches for saddles and their ends with a learned potential, and not DFT (88 atoms): 13 s on one shared H100.", "rev-vdW-DF2 force constants of an adsorbate by finite differences in our DFT code, 3 runs (88 atoms): 590 to 695 s each on 16 vCPUs (AMD EPYC, Intel Xeon)."]}